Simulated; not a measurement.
{"material": "amorphous SiO₂/largely crystalline HfO₂ with an oxide layer of 50% La and 50% Lu, at 10.9×10¹⁴ cations/cm²", "family": "thinner and thicker dipole layers between amorphous silica and largely crystalline hafnia", "design": {"dopant": "La", "codopant": "Lu", "share": 50, "cations": 12}, "added_cations_1e14_per_cm2": {"La": 5.44, "Lu": 5.44}, "method": "Learned potentials made this structure. NEP89 quenched the two films, and PET-MAD relaxed them, and then, with every mass set to 25 u, melted the middle of the stack at 5000 K, held it at 3200 K for 4.5 ps, cooled it to 1400 K in 9 ps and then to 100 K, and relaxed it. r²SCAN at 500 eV (PAW, Γ point, dipole correction) then relaxed it for up to 12 steps, towards 0.12 eV/Å. Atoms tagged 0 stayed where the potentials put them, and those tagged 2 moved as one body. The undoped stacks' and crystalline oxides' values were calculated beforehand in the DFT code, with the same PAW files. A threshold shift is the vacuum step of a blank, which is the same stack with a layer of HfO₂, less this stack's. The blank's layer has as many cations as this one. What HSE06 adds to the blank is taken from a blank with eight. No cell was tested for whether bonds still join the silica to the hafnia.", "check_against_measurements": "At this dose the method failed its check. With La, Al and Y, mean shifts from the blank were 0.37 V off, where predicting no shift gives 0.29, though the three came out in the measured order. From the stack with no layer, which wasn't the check's zero, they were 0.20 V off. The measured values were interpolated or scaled from other doses, and the other elements and quantities are unchecked at this one. Measured with La alone, in other stacks: −55 mV for each 10¹⁴/cm² (Suarez-Segovia et al., IEEE Electron Device Letters), and −0.35 V from a cap of unknown dose (Sato et al., VLSI Symposium 2008). No measured shift was compared for Lu.", "limits": "There is no silicon channel, gate metal or fixed charge, and the layer was put at the interface by hand. The potentials have no explicit long-range electrostatics. PET-MAD's energies favour large dipoles more than r²SCAN's do, so it probably exaggerates differences between layers. The slab's free faces can set its gap. The melt's height is fixed by an assumed volume for each oxide, which the added thickness mostly repeats.", "note": "This is one small glass. Its step scatters from glass to glass by 0.6 to 1.2 V, depending on the layer, so only the mean of many is a prediction. A state's shares are as the DFT code divides it among the atoms, and another division would give other shares.", "zero_of_the_shifts": "The blank only adds HfO₂ to HfO₂, which should shift nothing, yet its vacuum step lies 0.41 ± 0.05 V from that of the stack with no layer, for an unknown cause. So the zero of these shifts is unsure by about that much, and those from the blank were mostly more negative than the measured ones.", "threshold_shift_of_all_cells_V": {"mean": -0.626, "standard_error": 0.07, "cells": 127, "mean_from_the_stack_with_no_layer": -0.213}, "r2SCAN": {"vacuum_step_hafnia_less_silica_eV": -1.6, "slab_gap_eV": 4.169, "highest_filled_state_shares": {"O": 0.95, "Si": 0.0, "Hf": 0.05, "La": 0.0, "Lu": 0.0}, "lowest_empty_state_shares": {"O": 0.53, "Si": 0.01, "Hf": 0.04, "La": 0.32, "Lu": 0.1}, "threshold_shift_V": -0.678, "largest_force_left_eV_per_angstrom": 0.108, "dopants": {"La": {"effective_coordination_number": 5.56, "oxygen_bond_angstrom": 2.448, "share_of_its_oxygens_on_Si": 0.35, "share_of_its_oxygens_on_Hf": 0.52}, "Lu": {"effective_coordination_number": 5.18, "oxygen_bond_angstrom": 2.195, "share_of_its_oxygens_on_Si": 0.54, "share_of_its_oxygens_on_Hf": 0.33}}, "Si_O_Si_bridges": 41, "oxygens_on_one_Si": 14, "O_O_bonds": 0}, "structure_from_the_learned_potentials": {"cell_angstrom": [10.5, 10.5, 31.0], "elements": "O O O Si O O Si O O Si Si Si O O Si Si O Si O Si O Si Si Si O O Si O Si O O O Si Si O O Si O O Si O O Si O O O O O O O O O O Si O Si Si O O Si O O O O O O O O Si O O O O Hf Hf O O O O O O O O Hf Hf O O Hf O O O Hf O O O O Hf Hf O O O O Hf O Hf O O O Hf O Hf Hf O O O O O Hf Hf Hf O O O Hf Hf O O Hf O Hf O O O Hf O Hf O O O O Hf O Hf O O O La Lu O Lu O O La O O O O O La O O Lu La La O La Lu O O O Lu O O Lu", "tags": "011011110011110001000010000011011101011110111101000011001110011110001010212112212221211212111111112222111222212212111221122122111222221121122211111111111111111111111111111111", "positions_angstrom": [[9.99, 1.163, 5.621], [9.783, 6.22, 16.67], [9.762, 8.177, 14.241], [6.334, 0.602, 7.411], [10.398, 8.335, 9.554], [9.116, 6.205, 11.787], [2.652, 2.841, 14.973], [1.73, 9.191, 14.322], [8.33, 4.993, 8.114], [7.31, 4.896, 9.378], [0.415, 1.5, 9.414], [4.601, 8.466, 10.24], [5.816, 9.395, 10.842], [0.483, 2.611, 10.552], [10.016, 8.405, 8.002], [2.273, 7.023, 7.231], [2.165, 5.665, 6.333], [7.891, 7.179, 11.297], [5.89, 4.426, 8.697], [10.462, 2.546, 6.41], [2.137, 4.033, 8.403], [7.879, 7.685, 6.188], [5.009, 4.219, 13.854], [8.198, 4.75, 6.497], [9.816, 9.944, 7.501], [5.176, 10.099, 6.859], [4.969, 8.501, 7.081], [7.59, 0.715, 6.393], [6.346, 1.831, 12.727], [7.121, 6.393, 10.086], [8.616, 7.689, 7.626], [6.758, 1.361, 11.212], [9.719, 4.769, 11.09], [9.9, 9.352, 10.701], [2.608, 6.528, 8.756], [8.304, 4.133, 10.461], [9.007, 10.452, 6.176], [5.214, 0.96, 13.424], [2.706, 4.701, 10.897], [6.084, 0.339, 10.155], [2.785, 1.087, 11.786], [3.49, 7.952, 6.637], [5.277, 7.226, 12.855], [8.436, 8.698, 11.092], [9.893, 0.347, 10.075], [0.36, 9.248, 11.997], [8.546, 9.016, 5.424], [10.205, 4.032, 12.471], [6.987, 0.029, 8.776], [0.841, 7.789, 7.281], [8.214, 6.169, 5.654], [1.482, 3.083, 6.05], [4.578, 7.299, 11.38], [0.274, 9.322, 13.621], [6.249, 7.796, 6.343], [5.566, 3.624, 7.299], [1.963, 5.179, 9.568], [6.927, 7.222, 12.638], [1.907, 0.804, 9.269], [2.477, 4.132, 6.818], [10.492, 2.224, 7.993], [5.911, 3.431, 12.75], [4.581, 0.894, 9.791], [3.21, 9.292, 10.389], [4.95, 5.778, 13.482], [5.664, 2.043, 7.611], [4.088, 3.887, 6.67], [4.992, 8.235, 8.67], [3.084, 0.432, 10.337], [6.736, 4.058, 6.25], [0.345, 5.306, 10.02], [9.41, 3.754, 6.067], [3.564, 0.444, 23.562], [9.035, 0.471, 21.473], [2.152, 5.7, 24.047], [5.49, 4.027, 15.388], [4.976, 8.948, 21.345], [8.773, 2.202, 25.526], [8.775, 9.198, 25.528], [4.787, 5.665, 20.944], [1.037, 0.451, 23.761], [6.288, 3.952, 23.762], [0.715, 9.201, 25.573], [5.472, 8.34, 16.283], [10.069, 0.45, 25.154], [2.448, 2.205, 21.905], [2.668, 3.898, 19.851], [2.153, 9.2, 24.047], [5.494, 2.518, 18.144], [8.774, 5.702, 25.529], [0.0, 7.459, 19.682], [8.883, 4.022, 21.348], [7.621, 2.117, 21.877], [10.18, 9.15, 21.622], [0.054, 4.013, 19.639], [7.75, 0.445, 19.77], [3.806, 7.318, 21.496], [6.487, 2.124, 19.934], [8.816, 7.445, 23.569], [3.523, 9.198, 25.52], [8.817, 0.446, 23.571], [0.714, 2.201, 25.575], [1.187, 9.157, 20.225], [7.75, 5.691, 21.965], [1.214, 5.769, 20.064], [6.289, 0.453, 23.761], [3.563, 3.948, 23.564], [1.035, 3.95, 23.759], [4.816, 7.45, 25.148], [9.374, 9.128, 17.086], [7.404, 9.202, 24.054], [2.151, 2.202, 24.046], [7.637, 9.301, 21.885], [5.962, 2.201, 25.575], [4.958, 2.372, 21.271], [10.143, 2.293, 21.562], [7.731, 3.659, 19.728], [4.816, 0.45, 25.147], [10.069, 3.95, 25.153], [1.161, 2.278, 20.202], [2.463, 9.254, 21.902], [1.038, 7.45, 23.761], [6.29, 7.452, 23.763], [3.794, 4.01, 21.5], [4.816, 3.95, 25.148], [5.963, 5.7, 25.576], [7.338, 7.516, 15.85], [6.529, 9.251, 20.058], [7.831, 7.648, 19.862], [7.403, 2.202, 24.053], [3.521, 2.199, 25.517], [3.523, 5.702, 25.518], [0.716, 5.699, 25.573], [10.068, 7.45, 25.153], [2.505, 0.506, 20.016], [9.029, 7.364, 21.442], [3.565, 7.446, 23.562], [4.11, 6.813, 16.7], [10.455, 0.445, 19.905], [8.814, 3.949, 23.571], [7.404, 5.701, 24.055], [5.963, 9.203, 25.575], [3.87, 0.424, 21.437], [6.128, 8.531, 18.173], [2.562, 7.511, 19.962], [1.226, 1.971, 18.086], [8.738, 6.063, 14.512], [1.923, 3.09, 11.98], [2.428, 3.895, 16.175], [8.456, 7.458, 17.793], [3.71, 9.443, 16.289], [1.474, 9.53, 18.101], [3.469, 0.676, 17.836], [9.982, 0.184, 14.046], [1.752, 5.725, 18.039], [8.852, 1.256, 16.371], [1.304, 2.491, 14.168], [7.636, 1.761, 13.715], [1.83, 7.804, 16.665], [9.157, 3.907, 15.278], [6.37, 10.192, 15.843], [3.679, 10.229, 14.154], [6.67, 2.025, 16.037], [3.985, 4.811, 17.648], [3.396, 1.511, 15.522], [0.152, 4.089, 17.155], [10.219, 0.423, 17.797], [4.884, 8.336, 13.977], [5.143, 0.341, 19.757], [2.368, 5.676, 21.895], [8.416, 9.731, 15.311], [3.483, 3.594, 13.744], [10.197, 5.678, 21.474], [9.659, 2.389, 13.912]]}, "structure_after_r2SCAN": {"cell_angstrom": [10.5, 10.5, 31.0], "elements": "O O O Si O O Si O O Si Si Si O O Si Si O Si O Si O Si Si Si O O Si O Si O O O Si Si O O Si O O Si O O Si O O O O O O O O O O Si O Si Si O O Si O O O O O O O O Si O O O O Hf Hf O O O O O O O O Hf Hf O O Hf O O O Hf O O O O Hf Hf O O O O Hf O Hf O O O Hf O Hf Hf O O O O O Hf Hf Hf O O O Hf Hf O O Hf O Hf O O O Hf O Hf O O O O Hf O Hf O O O La Lu O Lu O O La O O O O O La O O Lu La La O La Lu O O O Lu O O Lu", "tags": "011011110011110001000010000011011101011110111101000011001110011110001010212112212221211212111111112222111222212212111221122122111222221121122211111111111111111111111111111111", "positions_angstrom": [[9.99, 1.163, 5.621], [9.938, 6.32, 16.295], [9.716, 8.33, 13.95], [6.334, 0.602, 7.411], [10.411, 8.331, 9.537], [9.163, 6.319, 11.626], [2.757, 2.962, 14.809], [1.812, 9.044, 14.102], [8.33, 4.993, 8.114], [7.31, 4.896, 9.378], [0.414, 1.528, 9.41], [4.597, 8.486, 10.217], [5.805, 9.414, 10.834], [0.459, 2.634, 10.555], [10.016, 8.405, 8.002], [2.273, 7.023, 7.231], [2.165, 5.665, 6.333], [7.909, 7.259, 11.157], [5.89, 4.426, 8.697], [10.462, 2.546, 6.41], [2.137, 4.033, 8.403], [7.879, 7.685, 6.188], [5.136, 4.228, 13.747], [8.198, 4.75, 6.497], [9.816, 9.944, 7.501], [5.176, 10.099, 6.859], [4.969, 8.501, 7.081], [7.59, 0.715, 6.393], [6.485, 1.762, 12.642], [7.127, 6.433, 9.993], [8.616, 7.689, 7.626], [6.869, 1.399, 11.095], [9.723, 4.837, 11.02], [9.904, 9.407, 10.616], [2.608, 6.528, 8.756], [8.295, 4.164, 10.472], [9.007, 10.452, 6.176], [5.269, 0.92, 13.166], [2.692, 4.749, 10.882], [6.091, 0.354, 10.142], [2.746, 1.064, 11.834], [3.49, 7.952, 6.637], [5.332, 7.236, 12.727], [8.426, 8.792, 10.991], [9.861, 0.39, 9.99], [0.454, 9.322, 11.824], [8.546, 9.016, 5.424], [10.204, 4.17, 12.428], [6.987, 0.029, 8.776], [0.841, 7.789, 7.281], [8.214, 6.169, 5.654], [1.482, 3.083, 6.05], [4.582, 7.269, 11.285], [0.374, 9.358, 13.438], [6.249, 7.796, 6.343], [5.566, 3.624, 7.299], [1.959, 5.196, 9.54], [6.969, 7.264, 12.501], [1.914, 0.843, 9.295], [2.477, 4.132, 6.818], [10.492, 2.224, 7.993], [6.176, 3.391, 12.81], [4.576, 0.93, 9.84], [3.212, 9.314, 10.402], [5.071, 5.771, 13.341], [5.664, 2.043, 7.611], [4.088, 3.887, 6.67], [4.992, 8.235, 8.67], [3.079, 0.451, 10.362], [6.736, 4.058, 6.25], [0.338, 5.316, 9.928], [9.41, 3.754, 6.067], [3.8, 0.571, 23.142], [9.261, 0.585, 21.058], [2.387, 5.828, 23.627], [5.529, 4.105, 15.306], [5.198, 9.054, 20.941], [9.008, 2.329, 25.107], [9.01, 9.325, 25.108], [4.963, 5.756, 20.41], [1.272, 0.578, 23.342], [6.523, 4.079, 23.342], [0.95, 9.329, 25.154], [5.611, 8.521, 16.004], [10.304, 0.577, 24.734], [2.658, 2.339, 21.5], [2.855, 4.001, 19.461], [2.388, 9.328, 23.628], [5.639, 2.741, 17.895], [9.009, 5.829, 25.109], [0.228, 7.587, 19.341], [9.119, 4.148, 20.919], [7.834, 2.254, 21.476], [10.409, 9.291, 21.246], [0.237, 4.145, 19.259], [7.966, 0.58, 19.371], [4.036, 7.426, 21.054], [6.702, 2.239, 19.629], [9.051, 7.572, 23.15], [3.758, 9.326, 25.1], [9.052, 0.573, 23.151], [0.95, 2.329, 25.155], [1.406, 9.281, 19.837], [7.97, 5.812, 21.533], [1.419, 5.896, 19.686], [6.524, 0.58, 23.342], [3.798, 4.075, 23.144], [1.27, 4.078, 23.339], [5.051, 7.578, 24.729], [9.428, 9.314, 16.751], [7.64, 9.329, 23.635], [2.386, 2.329, 23.627], [7.864, 9.428, 21.484], [6.198, 2.328, 25.155], [5.169, 2.493, 20.944], [10.354, 2.412, 21.161], [7.973, 3.742, 19.297], [5.051, 0.577, 24.728], [10.304, 4.077, 24.733], [1.372, 2.4, 19.802], [2.697, 9.364, 21.49], [1.273, 7.577, 23.341], [6.525, 7.579, 23.344], [3.997, 4.123, 21.091], [5.051, 4.078, 24.728], [6.198, 5.828, 25.156], [7.432, 7.667, 15.518], [6.752, 9.377, 19.67], [8.072, 7.789, 19.468], [7.638, 2.329, 23.634], [3.756, 2.326, 25.098], [3.758, 5.829, 25.099], [0.951, 5.827, 25.154], [10.304, 7.577, 24.733], [2.722, 0.636, 19.63], [9.264, 7.491, 21.034], [3.8, 7.574, 23.142], [4.31, 6.962, 16.431], [10.669, 0.56, 19.515], [9.049, 4.076, 23.151], [7.639, 5.829, 23.636], [6.198, 9.33, 25.155], [4.089, 0.538, 21.038], [6.241, 8.576, 17.896], [2.787, 7.632, 19.538], [1.432, 2.115, 17.724], [8.783, 6.14, 14.216], [1.899, 3.159, 11.948], [2.71, 3.98, 16.036], [8.606, 7.583, 17.387], [3.839, 9.572, 15.974], [1.667, 9.641, 17.74], [3.703, 0.824, 17.459], [10.286, 0.302, 13.898], [1.882, 5.842, 17.692], [9.202, 1.502, 16.008], [1.284, 2.892, 14.159], [7.775, 1.483, 13.596], [2.073, 7.858, 16.356], [8.872, 3.972, 15.109], [6.514, 10.436, 15.785], [3.655, 10.29, 13.816], [7.02, 2.34, 15.96], [4.271, 4.956, 17.443], [3.311, 1.509, 15.184], [0.346, 4.198, 16.811], [10.485, 0.509, 17.396], [4.94, 8.391, 13.783], [5.381, 0.489, 19.401], [2.612, 5.808, 21.492], [8.462, 9.944, 14.959], [3.627, 3.594, 13.546], [10.427, 5.795, 21.106], [9.698, 2.436, 13.859]]}, "run_times": ["melt and quench of 2 cells with the learned potential PET-MAD, 64 runs (174 atoms): 2,757 to 5,370 s each on 4 vCPUs (AMD EPYC, Intel Xeon).", "r²SCAN relaxation, 128 runs (174 atoms): 119 to 1,285 s each on 16 vCPUs (AMD EPYC, Intel Xeon).", "HSE06 single point, 3 runs (174 atoms): 583 to 1,109 s each on 16 vCPUs (AMD EPYC, Intel Xeon)."]}